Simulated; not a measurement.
{"formula": "Ba3AsP2", "space_group": "P-62m", "property": "effective masses", "method": {"name": "r²SCAN+rVV10 without spin–orbit coupling or phonons, as the bare bands' conductivity masses, averaged over each edge's carriers at 300 K", "program": "The DFT code and BoltzTraP2 26.3.1", "known_error": "In our tests against HSE06 with spin–orbit coupling, r²SCAN's mean masses were 8% off for the electrons of 12 semiconductors and 13% off for the holes of nine, which were mostly too light."}, "notes": ["A carrier's mass is the harmonic mean over directions.", "The distance to the next band is the least at one k-point, among the states within 0.1 eV of the edge.", "Spin–orbit coupling splits a degenerate valence top, and can make the holes' density-of-states mass lighter."], "caution": "The crystal's structure or ground state is in some doubt; see the notes after the results.", "structure": {"cell": {"a": 8.575, "c": 6.416}, "sites": [["Ba", "3f", 0.3094, 0, 0], ["Ba", "3g", 0.6349, 0, 0.5], ["As", "2e", 0, 0, 0.3091], ["P", "4h", "1/3", "2/3", 0.1799]], "relaxed_in": "r²SCAN+rVV10", "starting_structure": "a calculated one from the Open Quantum Materials Database"}, "values": {"electron_mass_mₑ": 0.41, "electron_masses_by_direction_mₑ": {"in the ab plane": 0.87, "along c": 0.2}, "electron_density_of_states_mass_mₑ": 0.5, "effective_density_of_conduction_states_at_300_K_per_cm3": 8.9e+18, "conduction_bottom_at": "A", "distance_to_the_next_conduction_band_eV": 0.23, "hole_mass_mₑ": 1.5, "hole_masses_by_direction_mₑ": {"in the ab plane": 1.7, "along c": 1.2}, "hole_density_of_states_mass_mₑ": 2.7, "effective_density_of_valence_states_at_300_K_per_cm3": 1.1e+20, "valence_top_at": "A", "distance_to_the_next_valence_band_eV": 0.0}, "ground_state": {"method": "r²SCAN+rVV10", "program": "dft", "energy_above_hull_meV_per_atom": 24, "magnetic_order": "none"}, "notes_on_the_results": {"notes": ["Two bands meet at the valence top, to within 5 meV.", "The remaining notes are on the crystal's structure and ground state.", "At its size, the gap in r²SCAN+rVV10 is typically 20 to 40% too narrow, by our tests, and can be under half the real one."]}, "run_times": {"this_property": ["r²SCAN+rVV10 single point with band energies (12 atoms, 80 k-points, bands at 20 k-points): 22 s on 4 vCPUs (AMD EPYC).", "r²SCAN+rVV10 single point with band energies, 5 runs (12 atoms, 80 k-points): from 14 s (bands at 49 k-points) to 41 s (bands at 320 k-points) on 16 vCPUs (AMD EPYC), summing to 2.4 min.", "BoltzTraP2, band interpolation and Boltzmann transport (12 atoms, 7 bands, 287 irreducible k-points): 11 s on 4 vCPUs (Intel Xeon).", "Together these used 41 vCPU-minutes."]}}